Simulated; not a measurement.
{"formula": "C19H15NO2", "space_group": "P-1", "property": "Bader charges", "method": {"name": "r²SCAN+rVV10, with Bader's analysis of the density", "program": "our DFT code", "known_error": "In our tests on over 100 crystals, our DFT code's and VASP's mean charges of an element differed by 0.01 e in the median, and by about 0.3 e at most, in perchlorates, where our DFT code's match a calculation with all the electrons."}, "notes": ["Sites are numbered by element in the order of the structure's list, and are given only where an element's atoms differ by 0.05 e or more.", "A Bader charge is not an oxidation state: in a salt it's usually smaller, and in an alloy it also counts how the atoms share the space.", "Our own script averages the atoms' charges, and gives any maximum of the density on a bond between two like atoms of a non-metal or metalloid to those atoms.", "The remaining notes are on the crystal's structure and ground state.", "In a crystal of molecules, the gap in r²SCAN+rVV10 was typically 35 to 45% narrower than by G₀W₀ in our tests."], "structure": {"cell": {"a": 8.922, "b": 9.222, "c": 9.431, "alpha": 85.24, "beta": 80.4, "gamma": 63.84}, "sites": [["C", "2i", 0.0348, 0.3882, 0.2225], ["C", "2i", 0.0734, 0.9057, 0.6788], ["C", "2i", 0.0823, 0.456, 0.3241], ["C", "2i", 0.1404, 0.8336, 0.8139], ["C", "2i", 0.1619, 0.273, 0.1283], ["C", "2i", 0.1767, 0.9271, 0.9007], ["C", "2i", 0.1784, 0.672, 0.8556], ["C", "2i", 0.2513, 0.4069, 0.3333], ["C", "2i", 0.2542, 0.8628, 0.0213], ["C", "2i", 0.2541, 0.2791, 0.7347], ["C", "2i", 0.2595, 0.6078, 0.9757], ["C", "2i", 0.269, 0.4245, 0.7284], ["C", "2i", 0.2982, 0.7012, 0.0574], ["C", "2i", 0.3307, 0.2241, 0.139], ["C", "2i", 0.3772, 0.2902, 0.2415], ["C", "2i", 0.3899, 0.1389, 0.6803], ["C", "2i", 0.4224, 0.4251, 0.6663], ["C", "2i", 0.4417, 0.7163, 0.3862], ["C", "2i", 0.4566, 0.8607, 0.3795], ["H", "2i", -0.0133, 0.5463, 0.3968], ["H", "2i", 0.0006, 0.9001, 0.4345], ["H", "2i", 0.1281, 0.2222, 0.0463], ["H", "2i", 0.1423, 0.0522, 0.8706], ["H", "2i", 0.1355, 0.2771, 0.7813], ["H", "2i", 0.2795, 0.9374, 0.088], ["H", "2i", 0.2883, 0.4835, 1.0063], ["H", "2i", 0.2841, 0.4593, 0.4152], ["H", "2i", 0.3592, 0.6486, 0.1513], ["H", "2i", 0.3237, 0.7129, 0.4332], ["H", "2i", 0.3763, 0.0274, 0.6858], ["H", "2i", 0.3508, 0.972, 0.4194], ["H", "2i", 0.4268, 0.1353, 0.0643], ["H", "2i", 0.4346, 0.5374, 0.6595], ["H", "2i", 0.5092, 0.2525, 0.2487], ["O", "2i", 0.0356, 0.0611, 0.663], ["O", "2i", 0.0592, 0.8277, 0.586], ["N", "2i", 0.1353, 0.5695, 0.7839]], "relaxed_in": "r²SCAN+rVV10", "starting_structure": "a measured one from the Crystallography Open Database"}, "values": {"mean_charges_e": {"C": 0.12, "H": 0.1, "O": -1.24, "N": -1.31}, "charges_of_unlike_sites_e": {"C1": 0.39, "C2": 1.64, "C3": -0.03, "C4": -0.02, "C5": -0.04, "C6": -0.03, "C7": 0.39, "C8": -0.04, "C9": -0.02, "C10": -0.03, "C11": -0.02, "C12": 0.37, "C13": -0.03, "C14": -0.04, "C15": -0.04, "C16": -0.03, "C17": -0.04, "C18": -0.05, "C19": -0.04, "H1": 0.07, "H2": 0.66, "H3": 0.04, "H4": 0.08, "H5": 0.06, "H6": 0.06, "H7": 0.09, "H8": 0.05, "H9": 0.08, "H10": 0.07, "H11": 0.05, "H12": 0.06, "H13": 0.04, "H14": 0.05, "H15": 0.04}, "mean_basin_volumes_Å3": {"C": 10.6, "H": 6.1, "O": 17.6, "N": 10.7}}, "ground_state": {"method": "r²SCAN+rVV10", "program": "our DFT code", "energy_above_hull_meV_per_atom": 185, "magnetic_order": "none"}, "notes_on_the_results": {"notes": ["The remaining notes are on the crystal's structure and ground state.", "Its volume ends 8% smaller than in the measured structure from which it began. The calculation leaves out thermal and zero-point expansion."]}, "run_times": {"this_property": ["Our DFT code, r²SCAN+rVV10 single point with Bader charges (74 atoms, 64 k-points): 41 s on 16 vCPUs (AMD EPYC)."]}}